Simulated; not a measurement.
{"formula": "Tl3VCl6", "space_group": "P2_1/c", "property": "orbital make-up of the electronic states", "method": {"name": "r²SCAN+U+rVV10 (U = 1 eV on V), with Löwdin's projections of the states", "program": "our DFT code", "known_error": "In our tests on eleven compounds of Cr to Ni, VASP's U, which acts on other orbitals than our DFT code's, gave the d states 1 to 9 points more of the valence edge, in one made the lowest empty state another band's, and moved the d states' centre up by up to 0.4 eV and the anion's p down by up to 0.6 in the five where those were compared, while another choice of orbitals often changes a share by 10 to 60% of itself."}, "notes": ["Our DFT code projects the states on free atoms' orbitals, made orthogonal by Löwdin's method, and our own script averages over energy, so counts and shares are approximate.", "A shell's centre is the mean energy of the middle 80% of its filled states, over all its element's atoms, and its marks are the means around their 10% and 90% points. Its count includes its share of the bonds, so a formally empty shell has one too.", "Energies are from the valence-band top, and states are counted down to −17 eV. A shell may have gaps between its marks, so its centre is a mean and needn't be a level. Weight in a distant band can pull a mark far out, and the centre too.", "The U lowers the filled states of the shell that it acts on and raises the empty ones, so these figures depend on its size.", "The shares of the highest filled and the lowest empty state are means over any states that are degenerate with them. Those within 0.3 eV can differ, since a flatter band nearby can outweigh that state.", "The rest of the states lies in shells that aren't named, such as most elements' outer s, or in no orbital, as between the atoms. Most metals' empty p shells aren't projected on, so their neighbours' counts and shares take in part of that weight.", "These states are calculated without spin–orbit coupling, which would split Tl 6p.", "The remaining notes are on the crystal's structure and ground state.", "In our tests on five chlorides and bromides, the gap in r²SCAN with a U was up to 1.5 eV too narrow.", "r²SCAN+U+rVV10 can choose the wrong magnetic order, or give one to a crystal that really has none."], "caution": "The crystal's structure or ground state is in some doubt; see the notes after the results.", "values": {"filled_shells": {"Tl 6s": {"electrons_per_atom": 1.9, "centre_eV": -3.46, "lower_mark_eV": -5.3, "upper_mark_eV": -0.9}, "Tl 6p": {"electrons_per_atom": 0.8, "centre_eV": null, "lower_mark_eV": null, "upper_mark_eV": -1.5}, "V 3d": {"electrons_per_atom": 3.4, "centre_eV": -2.02, "lower_mark_eV": -5.0, "upper_mark_eV": -0.2}, "Cl 3p": {"electrons_per_atom": 5.4, "centre_eV": -2.51, "lower_mark_eV": -4.2, "upper_mark_eV": -1.1}}, "shares_within_0.3_eV_of_the_valence_band_top_percent": {"V 3d": 52, "Cl 3p": 36, "Tl 6s": 9, "Tl 6p": 2, "the rest": 1}, "shares_within_0.3_eV_of_the_conduction_band_bottom_percent": {"V 3d": 85, "Cl 3p": 11, "Tl 6p": 2, "Tl 6s": 1, "the rest": 1}, "shares_of_the_highest_filled_state_percent": {"V 3d": 43, "Cl 3p": 40, "Tl 6s": 14, "Tl 6p": 2, "the rest": 1}, "shares_of_the_lowest_empty_state_percent": {"V 3d": 84, "Cl 3p": 8, "Tl 6p": 6, "Tl 6s": 1, "the rest": 1}, "other_spins_edge_below_the_valence_band_top_eV": 0.53, "other_spins_edge_above_the_conduction_band_bottom_eV": 1.12, "top_and_bottom_have_opposite_spins": false}, "structure": {"cell": {"a": 6.808, "b": 8.02, "c": 11.843, "beta": 120.17}, "sites": [["Tl", "2a", 0, 0, 0], ["Tl", "4e", 0.2012, 0.084, 0.7486], ["V", "2d", 0.5, 0, 0.5], ["Cl", "4e", 0.1689, 0.1483, 0.4673], ["Cl", "4e", 0.2944, 0.7422, 0.4362], ["Cl", "4e", 0.4006, 0.0532, 0.2784]], "relaxed_in": "r²SCAN+U+rVV10 (U = 1 eV on V)", "starting_structure": "a calculated one from the Alexandria database"}, "ground_state": {"method": "r²SCAN+U+rVV10", "program": "our DFT code", "energy_above_hull_meV_per_atom": 19, "magnetic_order": "ferromagnetic", "kind_of_order_is_decided_in_this_method": false}, "notes_on_the_results": {"notes": ["Part of Tl 6p lies far down, among the s bands, which pull its lower mark down to −14.9 eV, and can pull its centre too, which comes out at −5.35 eV, so neither is given as a value.", "The remaining notes are on the crystal's structure and ground state.", "The magnetic order is undecided, since the lowest states are too close to rank with confidence.", "The gap depends on the order: in r²SCAN+U+rVV10 and on the same k-points, another state, with opposed spins and no net moment, has a gap that is 0.17 eV wider.", "The electrons with a U may settle in several states, and this is the lowest that a search found in this cell."]}, "run_times": {"this_property": ["Our DFT code, r²SCAN+U+rVV10 single point with density of states (20 atoms, 36 k-points, 336-point k-mesh for the density of states, spin-polarised): 2.5 min on 16 vCPUs (Intel Xeon)."]}}